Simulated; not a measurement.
{"formula": "WO3", "space_group": "Pbcm", "property": "core-level shift in X-ray photoemission", "of": {"line": "O 1s", "reference": "IrO₂, in space group 136"}, "method": {"name": "r²SCAN without spin–orbit coupling, with a core electron taken out of one atom in a supercell of 64 atoms, and the valence electrons relaxed (ΔSCF). Our own script subtracts the reference crystal's result", "program": "VASP 6.6.1, with our DFT code and pydefect 0.10.1 for a charged supercell's images", "known_error": "In our tests on 16 lines of oxides with a gap, 11 shifts were 0.4 to 1.5 eV above the measured ones, by 1.1 on average, and the others, which were Ti's and those of the narrow-gap Bi₂O₂Se, were up to 0.8 below them."}, "notes": ["The hole leaves the supercell charged. The screening part includes a correction of +0.42 eV for its periodic images, with the electrons' permittivity of 4.7 to 6.0 that our DFT code gives in r²SCAN.", "Counted from the valence band's top, as the known error's measurements of such crystals are too, a shift tells as much of that top as of the atom's charge. Counted from the Fermi level, as most spectra are, the line would lie higher by up to that top's real distance from the conduction band. The top is r²SCAN's, whose error differs between kinds of state, so a small shift between two crystals with unlike tops may be the functional's.", "The sites of O are numbered as the structure lists them, and a value without a site is the mean over its atoms.", "A positive shift is a higher binding energy than the reference's. The initial-state part is from the level's depth in the ground state, and the screening part is positive where the hole is screened less well than in the reference. Satellites, vibrations and surfaces are left out.", "The level's depth is from the crystal's own cell, and the screening part from two runs of the supercell with the same settings, with the hole and without. There the hole's atom is a species of its own, and the others may have softer PAW files.", "The reference was calculated at its measured structure.", "The remaining notes are on the crystal's structure and ground state.", "A real form can lie above another if it is made at high pressure or temperature. DFT can also misrank two forms, as r²SCAN puts rutile above anatase, and hcp Co above bcc.", "The gap in r²SCAN is typically 20 to 30% too narrow, by our tests."], "caution": "The crystal's structure or ground state is in some doubt; see the notes after the results.", "structure": {"cell": {"a": 3.874, "b": 7.728, "c": 7.461}, "sites": [["W", "4d", 0.0495, 0.2182, 0.25], ["O", "4c", 0.9957, 0.25, 0], ["O", "4d", 0.005, 0.9905, 0.25], ["O", "4d", 0.4958, 0.7374, 0.25]], "relaxed_in": "r²SCAN", "starting_structure": "a calculated one from the Materials Project"}, "values": {"binding_energy_from_the_valence_band_top_eV": 528.38, "binding_energy_shift_eV": -1.62, "initial_state_part_eV": -2.79, "screening_part_eV": 1.17, "binding_energy_from_the_valence_band_top_by_site_eV": {"O1": 528.27, "O2": 528.43, "O3": 528.43}, "binding_energy_shift_by_site_eV": {"O1": -1.73, "O2": -1.57, "O3": -1.57}, "initial_state_part_by_site_eV": {"O1": -2.94, "O2": -2.71, "O3": -2.72}, "screening_part_by_site_eV": {"O1": 1.22, "O2": 1.14, "O3": 1.15}, "counted_from": "the valence band's top", "reference_counted_from": "the Fermi level"}, "ground_state": {"method": "r²SCAN", "program": "our DFT code", "energy_above_hull_meV_per_atom": 7, "magnetic_order": "none"}, "notes_on_the_results": {"notes": ["The remaining notes are on the crystal's structure and ground state.", "The crystal's relaxation began in space group P2_1/c with 16 atoms in the primitive cell, and ended within 0.03 Å of the higher symmetry of space group Pbcm.", "The crystal lies 7 meV per atom above another structure of this formula, a measured one (COD 2106293) in space group P-1."]}, "run_times": {"this_property": ["Our DFT code, r²SCAN DFPT permittivity and Born charges with their ground state (16 atoms, 90 k-points, further k-points of its own for the field's response): 40 s on 16 vCPUs (AMD EPYC).", "pydefect, image-charge correction: 1 s on 4 vCPUs (Intel Xeon).", "Its runs, timed or not, include those on its reference."]}}